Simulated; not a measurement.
{"material": "amorphous Al₆₅Si₃₅ oxynitride with 37% N", "family": "silicate glasses and oxynitrides", "design": {"base": "Al", "second": "Si", "second_percent": 35, "third": null, "third_percent": 0, "fourth": null, "fourth_percent": 0, "nitrogen": 37}, "nominal_atomic_percent": {"Al": 26.93, "N": 21.67, "O": 36.9, "Si": 14.5}, "method": "One cell of this glass, which learned potentials quenched from the melt and DFT then relaxed. One cell's values scatter about the glass's. Springs kept the hot anions from pairing. So fast a quench leaves more disorder than a real glass has, and the composition may really crystallise or unmix. VASP then calculated the cells in r²SCAN+rVV10 at one k-point, without spin. A learned potential proposes how the ions follow a strain or a field, and directions in which it slides are pinned. That can leave one cell's modulus a fifth too high. The moduli are Voigt's averages, an upper bound. Neighbours are counted within 1.32 times the cation's usual distance to its three nearest anions, and their means are over the cations. The mean bond length averages each kind of bond's median. The formation energy is from the elements' crystals and molecules, with no correction. The electrons' responses are plain r²SCAN's. The spectrum is of independent electrons on a finer mesh, with the empty bands raised by HSE06's shift. Tauc's line is fitted where α is 30,000 to 200,000 per cm, and no gap is given where it ends well below the cells' lowest transitions. The index is at 633 nm, from ε∞ in a finite field, with that spectrum's dispersion.", "check_against_measurements": {"summary": "Against measurements on dense films and bulk glasses of oxides and oxynitrides, this method's mean error, and its root-mean-square error in a change, were: density 1% low and 5% (45 cases); Young's modulus 18% low and 21% (29 cases); index 1% high and 3% (34 cases); dielectric constant κ 3% low and 37% (76 cases); Tauc gap 13% low and 23% (31 cases, and 1 with no value). Over amorphous materials of all sorts, they were 1% high and 2% for 50 bond lengths, and 1% high and 13% for 53 coordination numbers. No formation energy or thermal conductivity was compared.", "properties": {"density": {"bar": "met", "least_change_taken_as_resolved": "12%"}, "Young's modulus": {"bar": "missed, with an error in a change of 21% (23% among films), against a bar of 11% and 64% for predicting no change", "least_change_taken_as_resolved": "26%"}, "refractive index": {"bar": "missed, with an error in a change of 4.1% among films, against a bar of 3.5% and 19% for predicting no change", "least_change_taken_as_resolved": "7%"}, "dielectric constant κ": {"bar": "missed, with an error in a change of 37% (45% among films), against a bar of 15% and 90% for predicting no change", "least_change_taken_as_resolved": "45%"}, "Tauc gap": {"bar": "missed, with an error in a change of 23%, against a bar of 9% and 39% for predicting no change", "least_change_taken_as_resolved": "26%"}, "mean bond length": {"bar": "missed, with an error in a change of 2.7% among films, against a bar of 2% and 22% for predicting no change", "least_change_taken_as_resolved": "4%"}, "mean coordination number": {"bar": "missed, with an error in a change of 13% (15% among films), against a bar of 10% and 69% for predicting no change", "least_change_taken_as_resolved": "17%"}}}, "atoms_in_the_cell": {"Al": 28, "N": 22, "O": 37, "Si": 14}, "density_g_per_cm3": 3.09, "youngs_modulus_gpa": 193.481, "mean_coordination": 4.19, "mean_bond_length_angstrom": 1.789, "formation_energy_ev_per_atom": -2.379, "bulk_modulus_gpa": 141.208, "shear_modulus_gpa": 76.076, "failures": [], "structure_from_the_learned_potential": {"cubic_cell_side_angstrom": 10.331, "positions_angstrom": {"Al": [[1.096, 9.572, 9.867], [3.641, 4.167, 9.044], [10.204, 0.977, 1.61], [2.761, 0.127, 2.127], [2.466, 7.04, 8.392], [0.586, 4.898, 8.985], [1.543, 1.935, 4.235], [4.497, 2.779, 1.288], [1.842, 6.686, 5.871], [8.038, 4.782, 3.243], [8.552, 6.109, 0.264], [5.076, 5.501, 2.996], [6.791, 3.999, 8.328], [9.176, 8.186, 2.493], [0.737, 9.358, 4.7], [7.526, 0.997, 8.1], [3.108, 9.855, 8.2], [8.532, 9.204, 10.27], [4.833, 7.599, 6.372], [3.651, 7.898, 0.611], [6.094, 4.905, 5.629], [0.001, 4.152, 5.95], [8.381, 9.077, 5.65], [0.26, 0.979, 7.122], [2.136, 1.986, 9.637], [7.641, 3.15, 0.944], [5.888, 0.44, 0.821], [4.675, 1.803, 7.422]], "N": [[10.196, 9.681, 6.364], [7.895, 7.761, 1.004], [0.061, 1.797, 3.182], [0.346, 2.29, 5.732], [8.745, 7.508, 6.738], [4.721, 0.215, 8.353], [0.008, 5.746, 0.105], [2.195, 0.175, 4.041], [7.058, 10.172, 9.615], [2.891, 3.188, 3.985], [4.133, 1.241, 5.717], [3.453, 6.052, 3.805], [5.708, 7.212, 2.781], [7.621, 6.102, 8.967], [2.673, 8.544, 9.445], [5.488, 7.87, 8.101], [1.537, 0.611, 0.759], [9.927, 8.862, 9.122], [9.222, 1.504, 8.148], [5.967, 6.656, 5.455], [9.891, 4.987, 7.485], [5.23, 4.922, 8.635]], "O": [[3.333, 6.781, 6.804], [1.27, 4.939, 2.505], [5.231, 9.031, 0.863], [9.518, 9.02, 4.026], [5.482, 2.158, 3.691], [1.778, 7.864, 4.544], [6.372, 2.335, 7.795], [4.877, 3.68, 5.879], [1.351, 5.122, 5.188], [4.19, 1.009, 1.586], [7.119, 9.927, 7.061], [7.061, 8.875, 4.529], [7.778, 2.848, 2.701], [4.756, 4.349, 1.832], [8.108, 3.536, 9.482], [6.41, 4.669, 3.917], [2.589, 6.515, 0.877], [0.361, 7.404, 2.123], [9.166, 2.037, 0.603], [1.037, 7.361, 7.335], [0.657, 3.098, 9.367], [4.184, 8.708, 4.759], [3.119, 8.645, 2.288], [9.435, 9.744, 1.398], [6.88, 0.399, 2.319], [1.622, 0.609, 8.456], [5.351, 6.787, 0.201], [3.172, 3.16, 0.166], [7.429, 4.751, 6.783], [2.301, 5.308, 8.726], [7.997, 1.423, 4.692], [9.147, 3.973, 4.54], [6.095, 2.302, 0.559], [7.949, 4.88, 1.434], [2.709, 9.465, 6.553], [8.204, 6.622, 3.601], [3.287, 2.654, 8.161]], "Si": [[6.97, 1.584, 3.375], [9.426, 2.535, 9.387], [6.763, 7.349, 4.147], [2.292, 4.788, 3.747], [3.396, 10.158, 5.263], [5.92, 6.436, 8.98], [6.038, 9.465, 8.342], [6.218, 7.756, 1.29], [4.34, 2.629, 4.759], [1.067, 6.164, 1.363], [3.27, 7.736, 3.679], [9.397, 2.283, 4.421], [8.469, 5.974, 7.437], [10.011, 8.359, 7.512]]}}, "structure_relaxed_by_dft": {"cubic_cell_side_angstrom": 10.325, "positions_angstrom": {"Al": [[1.084, 9.566, 9.872], [3.634, 4.161, 9.028], [10.206, 0.977, 1.609], [2.768, 0.131, 2.125], [2.457, 7.037, 8.378], [0.591, 4.892, 8.982], [1.548, 1.931, 4.242], [4.508, 2.776, 1.272], [1.835, 6.683, 5.856], [8.04, 4.785, 3.248], [8.547, 6.102, 0.27], [5.076, 5.494, 2.989], [6.784, 3.993, 8.325], [9.165, 8.168, 2.503], [0.735, 9.35, 4.695], [7.517, 0.998, 8.096], [3.089, 9.853, 8.193], [8.525, 9.199, 10.267], [4.829, 7.583, 6.372], [3.642, 7.893, 0.608], [6.099, 4.902, 5.626], [0.001, 4.153, 5.95], [8.37, 9.09, 5.646], [0.255, 0.982, 7.122], [2.129, 1.98, 9.641], [7.649, 3.144, 0.954], [5.891, 0.437, 0.824], [4.667, 1.806, 7.41]], "N": [[10.18, 9.682, 6.356], [7.887, 7.758, 1.011], [0.071, 1.782, 3.186], [0.349, 2.294, 5.731], [8.737, 7.503, 6.729], [4.706, 0.217, 8.35], [0.007, 5.75, 0.101], [2.198, 0.171, 4.034], [7.052, 10.164, 9.611], [2.894, 3.181, 3.976], [4.143, 1.234, 5.704], [3.452, 6.042, 3.8], [5.689, 7.22, 2.784], [7.614, 6.103, 8.965], [2.655, 8.539, 9.442], [5.474, 7.868, 8.104], [1.546, 0.621, 0.756], [9.914, 8.856, 9.114], [9.208, 1.518, 8.136], [5.981, 6.657, 5.462], [9.884, 4.986, 7.487], [5.225, 4.921, 8.628]], "O": [[3.322, 6.783, 6.793], [1.263, 4.916, 2.5], [5.224, 9.031, 0.849], [9.509, 9.018, 4.02], [5.491, 2.155, 3.688], [1.781, 7.861, 4.535], [6.361, 2.333, 7.793], [4.879, 3.68, 5.867], [1.348, 5.116, 5.178], [4.198, 1.012, 1.584], [7.109, 9.921, 7.057], [7.053, 8.887, 4.522], [7.789, 2.838, 2.711], [4.776, 4.342, 1.823], [8.096, 3.539, 9.484], [6.412, 4.68, 3.912], [2.591, 6.508, 0.895], [0.356, 7.381, 2.142], [9.168, 2.039, 0.603], [1.03, 7.364, 7.319], [0.66, 3.098, 9.36], [4.186, 8.692, 4.775], [3.125, 8.645, 2.284], [9.449, 9.732, 1.388], [6.885, 0.385, 2.319], [1.602, 0.608, 8.46], [5.34, 6.784, 0.206], [3.179, 3.155, 0.161], [7.43, 4.741, 6.781], [2.301, 5.31, 8.73], [8.0, 1.414, 4.702], [9.145, 3.978, 4.536], [6.108, 2.292, 0.562], [7.957, 4.873, 1.443], [2.687, 9.481, 6.548], [8.198, 6.636, 3.59], [3.276, 2.652, 8.143]], "Si": [[6.974, 1.571, 3.38], [9.419, 2.542, 9.379], [6.755, 7.358, 4.149], [2.293, 4.78, 3.742], [3.397, 10.15, 5.258], [5.911, 6.432, 8.979], [6.02, 9.465, 8.346], [6.21, 7.757, 1.292], [4.341, 2.623, 4.752], [1.063, 6.15, 1.366], [3.279, 7.728, 3.671], [9.396, 2.283, 4.411], [8.465, 5.973, 7.435], [10.0, 8.359, 7.5]]}}, "run_times": ["melt and quench on the learned potential PET-MAD-S 1.6, 6 runs (99 to 101 atoms): 6,223 to 6,565 s each on 4 vCPUs (AMD EPYC).", "r²SCAN+rVV10 relaxation in VASP, 6 runs (99 to 101 atoms): 173 to 317 s each on 16 vCPUs (AMD EPYC, Intel Xeon).", "r²SCAN response to a field in VASP, 4 runs (99 atoms): 382 to 799 s each on 16 vCPUs (AMD EPYC, Intel Xeon).", "r²SCAN+rVV10 force constants in VASP, 4 runs (99 atoms): 399 to 641 s each on 16 vCPUs (AMD EPYC, Intel Xeon).", "r²SCAN+rVV10 elastic constants in VASP, 6 runs (99 to 101 atoms): 480 to 762 s each on 16 vCPUs (AMD EPYC, Intel Xeon).", "HSE06 levels in VASP, 4 runs (99 atoms): 69 to 104 s each on 16 vCPUs (Intel Xeon).", "r²SCAN optical spectrum in VASP, 4 runs (99 atoms): 337 to 701 s each on 16 vCPUs (AMD EPYC, Intel Xeon)."]}